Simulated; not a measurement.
{"formula": "BaTi8O16", "space_group": "P-1", "property": "surface energy and band edges", "of": {"face": "(0 0 1)", "termination": "half a plane of Ba, with 2 O at 0.37 Å beneath it as cut"}, "method": {"name": "r²SCAN+U (U = 1.4 eV on Ti) on a slab", "program": "dft"}, "notes": ["The cut leaves half of one plane on each side, and a face that ends in a whole plane can have very different values.", "The cut breaks 11.8 Ba–O (2.89 to 3.18 Å) and 9.5 Ti–O (1.97 Å) bonds per nm², for the two new faces together.", "In the slab, the orbitals that have a U started from the crystal's own filling. The free atoms were slightly shaken. The outer ions' other fillings weren't searched, and one may lie lower.", "The slab is bare and stoichiometric. A learned potential (PET-OMat) chose its cut and starting positions, from which r²SCAN+U relaxed it.", "The remaining notes are on the crystal's structure and ground state.", "r²SCAN+U can choose the wrong magnetic order, or give one to a crystal that really has none.", "A U can give moments to a compound with one d electron that really has none, as it does the metal SrVO₃, and VO₂, whose ions really pair."], "caution": "Some of these results are doubtful; see the notes after them.", "structure": {"cell": {"a": 5.961, "b": 7.241, "c": 7.427, "alpha": 89.74, "beta": 78.45, "gamma": 78.26}, "sites": [["Ba", "1a", 0, 0, 0], ["Ti", "2i", 0.0716, 0.5082, 0.1797], ["Ti", "2i", 0.17, 0.808, 0.5109], ["Ti", "2i", 0.3415, 0.1812, 0.4618], ["Ti", "2i", 0.4178, 0.4886, 0.8203], ["O", "2i", 0.0258, 0.2996, 0.6168], ["O", "2i", 0.1482, 0.0382, 0.3587], ["O", "2i", 0.1517, 0.6478, 0.7161], ["O", "2i", 0.1612, 0.3508, 0.9505], ["O", "2i", 0.3135, 0.6408, 0.0531], ["O", "2i", 0.3288, 0.3662, 0.2882], ["O", "2i", 0.3478, 0.9585, 0.6391], ["O", "2i", 0.4812, 0.6964, 0.3904]], "relaxed_in": "r²SCAN+U (U = 1.4 eV on Ti)", "starting_structure": "a calculated one from the Alexandria database", "slab": {"atoms": 100, "thickness_A": 14.5, "surface_cell": {"a": 7.24, "b": 11.92, "gamma": 101.7}}}, "values": {"surface_energy_J_per_m2": null, "ionisation_energy_eV": null, "electron_affinity_eV": null}, "ground_state": {"method": "r²SCAN+U", "program": "dft", "energy_above_hull_meV_per_atom": 3, "magnetic_order": "antiferromagnetic"}, "notes_on_the_results": {"notes": ["The slab, or the cell that it's set against, may not have kept the crystal's state of spins and orbitals. So its figures are unreliable, and none is given as a value."], "on_the_method": {"known_error": "None applies, since it gives no value."}}, "run_times": {"this_property": ["The learned potential PET-OMat, first guess at the structure, which DFT may not use (50 atoms): 58 s on 4 vCPUs (AMD EPYC).", "The learned potential PET-OMat, screening and relaxations of candidate slabs, 7 runs: from 8 s (at most 96 atoms) to 19 min (at most 200 atoms, 14 faces) on 16 vCPUs, summing to 37 min.", "r²SCAN+U relaxation in a fixed cell, 2 runs (spin-polarised, cell with vacuum): 17 min (100 atoms, 8 k-points, 27 steps) and 57 min (200 atoms, 4 k-points, 20 steps) on 32 vCPUs.", "r²SCAN+U relaxation in a fixed cell, 8 runs (spin-polarised): from 4.5 min (50 atoms, 60 k-points, 8 steps) to 19 min (100 atoms, 8 k-points, cell with vacuum, 11 steps) on 16 vCPUs (AMD EPYC), summing to 83 min.", "r²SCAN+U single point, 14 runs (spin-polarised): from 35 s (50 atoms, 60 k-points) to 38 min (150 atoms, 12 k-points, cell with vacuum) on 16 vCPUs (AMD EPYC), summing to 2.0 h.", "r²SCAN+U single point with band energies, 4 runs (spin-polarised): from 18 s (50 atoms, 18 k-points, bands at 1 k-point) to 14 min (150 atoms, 12 k-points, bands at 17 k-points, cell with vacuum) on 16 vCPUs (AMD EPYC), summing to 27 min.", "HSE06 single point with band energies (50 atoms, 18 k-points, bands at 3 k-points, spin-polarised): 2.4 min on 32 vCPUs (AMD EPYC).", "HSE06 single point, with its SCF unconverged (100 atoms, 6 k-points, spin-polarised, cell with vacuum): 24 min on 32 vCPUs (AMD EPYC).", "HSE06 single point, unfinished (100 atoms, 6 k-points, spin-polarised, cell with vacuum): 20 h on 32 vCPUs (AMD EPYC).", "HSE06 single point (100 atoms, 6 k-points, spin-polarised, cell with vacuum): 5.3 h on 32 vCPUs (Intel Xeon).", "Together these used 934 vCPU-hours.", "These runs were for 5 cuts of its faces together."]}}